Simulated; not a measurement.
{"title": "Selective deposition: binding and first reactions of pyridine on amorphous Ta₂O₅ with 4.7 OH per nm²", "notation": "A star marks what is bound to the surface. py is pyridine.", "series": [{"series": "Selective deposition: pyridine on each surface", "what_changes": "the surface"}, {"series": "Selective deposition: each inhibitor on amorphous Ta₂O₅ with 4.7 OH per nm²", "what_changes": "the inhibitor"}], "method": {"slab": "The slab was cut from a glass that the learned potential PET-MAD-S 1.6 quenched from the melt, and that r²SCAN+rVV10 relaxed to zero stress. Its lower part is held, and carries three split water molecules. That potential placed the water, and annealed the slab, and r²SCAN+rVV10 then chose among several forms. For this record DFT relaxed all but the 49 held atoms of the slab's 102 (Ta₂₄H₁₂O₆₆), in a periodic cell of 11.13 by 11.42 Å at 92° (1.27 nm²) that is 32.5 Å high.", "dft": "Plane-wave PAW DFT in our DFT code, with a cutoff of 540 eV (around which the plane waves fade out), the Γ point alone, Gaussian smearing of 0.01 eV and a dipole correction. Each gas is one molecule in a box, at the same cutoff. Structures were converged on r²SCAN+rVV10's own forces, to 0.03 eV/Å unless a doubt says otherwise, by our optimiser, in which a learned potential only chooses the next point. Each energy is then a single point with a search for lower electronic states, magnetic ones included. The values in HSE06-D3(BJ), optB88-vdW, rev-vdW-DF2 and ωB97M-V are such single points on r²SCAN+rVV10's structures, and not those methods' own minima or saddles. VASP 6.6.1 repeated r²SCAN+rVV10's single points, with its own PAW datasets and a cutoff of 600 eV.", "search_for_poses": "Poses of the whole molecule were proposed by the learned potential PET-MAD-S 1.6.0 and another learned potential, from 240 starts and by brief heating. DFT relaxed 6 of the lowest. The bound state is the lowest that stayed whole, of those and of the reactions' own starts, and a lower one may exist.", "search_for_reactions": "The sorts of reaction were chosen by rule, from the molecule's groups and the face's sites. Each was searched with the potential PET-MAD (PET-MAD-S 1.6, learned from r²SCAN without spin), with D3(BJ) added, from many docked starts at a few sites of each kind and from the lowest poses, by climbing from half-made bonds and by driving them. DFT followed the likeliest paths of the likeliest sorts, going by their tops and by how firmly their products are held. A product is its own path's, and a lower one may lie at another site. No barrier was searched for between the gas, the bound state and a path's own start. A lower path, or another reaction altogether, may exist.", "states": "All of these are r²SCAN+rVV10's, unless a key names another method. An atom's number is its place in the cell, and a bonded neighbour is any atom within about 1.3 times the sum of the covalent radii, which at a saddle can be a mere contact. An imaginary wavenumber is from DFT's curvature along a direction that the optimiser's model gave, so its size is a lower limit. A slab's gap and edges are those of the whole thin slab at its k-points, surface states and underside included, so they aren't the material's own. Where a molecule has no bound empty level, its LUMO is a state of its box. The dipole is the whole cell's, and is positive where its positive end is on top. Positions are those of the molecule and the atoms that hold it, with the vacuum along +z."}, "known_errors": ["This method's transition states missed our check against measurements: r²SCAN+rVV10 put 18 of 19, mostly of small molecules on silicon and metals, lower against the gas than experiments do, and was off by 0.38 eV on average (76% of their mean size, or 3.7 decades in a rate at 250 °C), and rev-vdW-DF2 by 0.30 eV (59%). A second check judged r²SCAN+rVV10's mean errors by pass marks that we fixed beforehand. Its measurements are mostly of small molecules, and its desorptions mostly of weakly bound ones, near 200 K. The 55 free-energy barriers to desorption from metals were 22% off, mostly too high, which passes, but is no better than guessing one value for all (rev-vdW-DF2 was 30% off, mostly too low, and misses). Without Au and Ag r²SCAN+rVV10's error is 32%, which would miss. The 31 on bare oxides and graphite were 18% off, which passes (rev-vdW-DF2 was 29% off, and misses). The 20 prefactors of desorption were 1.5 decades off, mostly too high, which only just passes, but is no better than guessing one value for all. The 16 free-energy barriers to a first reaction on metals were 26% off, mostly too low, which misses (rev-vdW-DF2 was 26% off, mostly too low, and misses). The 14 free-energy barriers to a layer's decomposition on metals were 51% off, mostly too high, which misses, and is no better than guessing one value for all (rev-vdW-DF2 was 50% off, and misses). The worst was four times too high, in a perfect layer that left its fragments no free site, and 3 more layers gave no value. The 10 chances that a precursor reacts at a collision were 4.2 decades off, too high in 8, which misses, and is no better than guessing one value for all (rev-vdW-DF2 was 4.0 decades off, too high in 8, and misses). About half of those references are our estimates from the dose that saturates a face, whereas the calculation is for its best site. The 12 chances that H₂ or CH₄ reacts at a collision with a metal were 1.6 decades off, too high in 12, which passes (rev-vdW-DF2 was 1.0 decades off, too high in 10, and passes). The 43 full layers' densities were 27% off, which misses. On metals the outcome was right for 42 of 43 molecules that react on heating, and 18 of 27 that leave whole, which misses. Another 5 of its slowest cases hadn't ended. No rate was checked for a precursor of Mo, Ru or Hf, on a native oxide, or for any precursor on a layer.", "In r²SCAN+rVV10, 39 bound states moved by 0.02 eV on average (1% of the binding), and by 0.2 eV at most. The tops of 34 fastest reactions moved by 0.11 eV (11% of the barrier): four were lower by 0.1 to 0.5 eV, and three were higher, the worst by 0.8 and 1.2 eV. Once a slower reaction's top fell by 0.5 eV, which made it the fastest. Both searches share their potentials and their rules for sites, so they can miss the same path.", "Outside the rates, energies are electronic ones, extrapolated to no smearing, with no zero-point, thermal or entropy terms and no spin–orbit coupling. They hold for this slab and coverage, and the slab's size wasn't varied for this case.", "The face is one ideal slab, without steps, defects or impurities other than any that its description names, and it carries one such molecule in each cell.", "These are calculated steps on ideal slabs, and no forecast of whether or where a film grows, even where the methods agree. A rule that we built on such steps called 22 of 50 published cases of selective deposition rightly (44%), where always saying “no selectivity” gets 25.", "The Ta₂O₅ slab isn't in its lowest form. The values here count from the slab as it was prepared, unless they say otherwise."], "doubts": ["This is one patch of 1.3 nm² of one glass, whose sites differ from each other and from other patches'."], "binding": {"value": {"quantity": "adsorption energy, which is negative where it binds. With its sign turned it's the barrier to desorption, if none lies in the way of adsorption", "eV": {"r²SCAN+rVV10": -1.45, "HSE06-D3(BJ)": -1.55, "optB88-vdW": -1.52, "rev-vdW-DF2": -1.31, "ωB97M-V": -1.52, "r²SCAN+rVV10 in VASP": -1.47}, "agreement": "The slab's 5 methods with dispersion agree on the sign, and span 0.24 eV, or 17% of r²SCAN+rVV10's value."}, "relaxed_poses_above_the_lowest_in_r²SCAN+rVV10_eV": "0.00, 0.02, 0.05, 0.25 (it reacted), 0.34, 0.57. These are the relaxations' own energies, before any search for a lower magnetic state.", "held_by": "1 bond between its N and the face's Ta", "shortest_distances_Å": {"its N to the face's Ta": 2.38}, "states": {"the surface alone": {"bonded_neighbours_Å": {"Ta60": "O50 1.83, O53 1.94, O78 1.96, O70 1.96, O69 1.98"}, "bader_charges_e": {"Ta60": 2.98}, "gap_eV": {"r²SCAN+rVV10": 3.77, "HSE06-D3(BJ)": 4.87}, "band_edges_from_the_vacuum_eV": {"r²SCAN+rVV10": {"highest_filled": -6.63, "lowest_empty": -2.87}, "HSE06-D3(BJ)": {"highest_filled": -7.41, "lowest_empty": -2.54}}, "dipole_e_Å": 0.37}, "the free molecule": {"bonded_neighbours_Å": {"C105": "H111 1.09, N106 1.33, C104 1.39", "N106": "C105 1.33, C107 1.33"}, "bader_charges_e": {"C105": 0.58, "N106": -1.24}, "homo_lumo_gap_eV": {"r²SCAN+rVV10": 4.56, "HSE06-D3(BJ)": 5.78}}, "the bound molecule": {"bonded_neighbours_Å": {"Ta60": "O50 1.88, O78 1.95, O53 1.95, O70 1.97, O69 1.99, N106 2.38", "C105": "H111 1.08, N106 1.34, C104 1.38", "N106": "C107 1.34, C105 1.34, Ta60 2.38"}, "bader_charges_e": {"Ta60": 3.03, "C105": 0.56, "N106": -1.34, "sum over the atoms from the gas": 0.11}, "gap_eV": {"r²SCAN+rVV10": 3.75, "HSE06-D3(BJ)": 4.83}, "dipole_e_Å": 0.56}}, "vibrations": {"method": "r²SCAN+rVV10, harmonic, with imaginary wavenumbers written as negative", "moving_atoms": "C5H5N", "zero_point_energy_less_the_reactants_eV": 0.06, "wavenumbers_per_cm": [3196, 3192, 3185, 3179, 3169, 1640, 1608, 1518, 1475, 1389, 1317, 1245, 1177, 1097, 1092, 1061, 1033, 1026, 1006, 971, 896, 782, 713, 664, 645, 446, 393, 190, 174, 135, 76, 52, 46]}, "positions_Å": "O50 4.16 -0.25 12.63; O53 1.62 0.86 13.68; Ta60 3.44 0.41 14.23; O69 4.97 0.79 15.45; O70 3.40 -1.37 15.06; O78 3.56 2.30 13.73; C103 0.71 2.31 18.13; C104 0.22 1.26 17.37; C105 1.06 0.68 16.42; N106 2.31 1.11 16.21; C107 2.78 2.13 16.94; C108 2.01 2.74 17.92; H109 0.07 2.80 18.86; H110 -0.79 0.89 17.47; H111 0.72 -0.13 15.79; H112 3.78 2.46 16.72; H113 2.43 3.56 18.49"}, "reactions": [{"sort": "a reaction in which the face's O–H bond parts", "equation": "pyridine → C₅H₅N(H)*, with what it took from the face in brackets", "outcome": "DFT joined no sound path from the reactants to the product. Nor did it find a saddle near the proposed top. The path gave no sound product, so that was searched for apart, with the potential, and relaxed by DFT.", "doubts": ["Some of these results are doubtful; see the notes after them."], "values": [{"quantity": "barrier, from the bound molecule to the constrained top", "eV": {"r²SCAN+rVV10": 0.28, "HSE06-D3(BJ)": 0.27, "optB88-vdW": 0.26, "rev-vdW-DF2": 0.2, "ωB97M-V": 0.42, "r²SCAN+rVV10 in VASP": 0.28}, "agreement": "The slab's 5 methods with dispersion span 0.22 eV, or 79% of r²SCAN+rVV10's value."}, {"quantity": "energy of the constrained top, from the reactants apart", "eV": {"r²SCAN+rVV10": -1.17, "HSE06-D3(BJ)": -1.28, "optB88-vdW": -1.25, "rev-vdW-DF2": -1.11, "ωB97M-V": -1.09, "r²SCAN+rVV10 in VASP": -1.18}, "agreement": "The slab's 5 methods with dispersion agree on the sign, and span 0.19 eV, or 16% of r²SCAN+rVV10's value."}, {"quantity": "reaction energy with all the products on the surface, from the reactants apart", "eV": {"r²SCAN+rVV10": -1.2, "HSE06-D3(BJ)": -1.3, "optB88-vdW": -1.3, "rev-vdW-DF2": -1.16, "ωB97M-V": -1.12, "r²SCAN+rVV10 in VASP": -1.21}, "agreement": "The slab's 5 methods with dispersion agree on the sign, and span 0.18 eV, or 15% of r²SCAN+rVV10's value."}], "states": [{"state": "the constrained top", "lengths_Å": {"N106–H99": 1.49, "O82–H99": 1.06}, "bonded_neighbours_Å": {"O82": "H99 1.06, Ta72 1.83", "H99": "O82 1.06", "N106": "C107 1.34, C105 1.34"}, "bader_charges_e": {"O82": -1.19, "H99": 0.64, "N106": -1.3}, "gap_eV": {"r²SCAN+rVV10": 3.78, "HSE06-D3(BJ)": 4.89}, "dipole_e_Å": 0.43}, {"state": "the settled product", "bonded_neighbours_Å": {"O82": "Ta72 1.78", "H99": "N106 1.12", "N106": "H99 1.12, C105 1.34, C107 1.34"}, "bader_charges_e": {"O82": -1.13, "H99": 0.58, "N106": -1.36}, "gap_eV": {"r²SCAN+rVV10": 3.28, "HSE06-D3(BJ)": 4.44}, "dipole_e_Å": 0.64}], "positions_Å": {"the constrained top": "Ta72 8.03 3.79 15.91; O82 8.62 4.32 17.56; H99 8.99 5.28 17.83; C103 10.32 9.29 18.35; C104 11.19 8.32 17.89; C105 10.74 7.01 17.78; N106 9.48 6.67 18.09; C107 8.64 7.60 18.53; C108 9.02 8.93 18.69; H109 10.64 10.32 18.45; H110 12.21 8.55 17.60; H111 11.38 6.22 17.42; H112 7.63 7.27 18.75; H113 8.31 9.65 19.07", "the settled product": "Ta72 8.04 3.80 15.94; O82 8.64 4.30 17.54; H99 9.25 5.54 17.82; C103 10.49 9.15 18.30; C104 11.36 8.19 17.81; C105 10.91 6.89 17.68; N106 9.64 6.57 17.99; C107 8.78 7.49 18.44; C108 9.18 8.80 18.63; H109 10.82 10.17 18.41; H110 12.38 8.42 17.53; H111 11.53 6.09 17.29; H112 7.78 7.13 18.65; H113 8.48 9.52 19.02"}, "notes_on_the_results": {"doubts": ["Its top is no saddle, but a structure on the way that stands in for one, so it's rough.", "The path's end isn't the equation's product, since O82–H99 formed again as it relaxed."]}}], "rates": {"about": "Rates are by transition-state theory, from each named method's energies on r²SCAN+rVV10's structures, with a value for each temperature. The spread is the range of the methods' logarithms. rev-vdW-DF2 and optB88-vdW are close kin, so their agreement shows little. Gases are ideal, with their translation, rigid rotation, symmetry number and spin. Calculated vibrations are r²SCAN+rVV10's harmonic ones, of the whole molecule and of the surface's light atoms that it engages. A small imaginary one counts as real, and any under 50 cm⁻¹ is raised to that. Estimated vibrations come from a rule of ours, which turns a gas's rigid motions into soft vibrations and is fitted to calculated ones, so their prefactors are only typical ones. On 919 calculated states, most of them outside that fit, it misses the free energy's thermal part by 12% on average (about 13-fold in a rate at 280 °C), and by far more with bulky ligands, so it's shifted to match a like calculated state where there is one. Every site is taken to cover 0.2 nm², to match the calculated one, to ignore its neighbours and to trap each molecule that strikes it while it's empty. Desorption follows from that by detailed balance. “At once” marks a constant over kT/h, about 10¹³ s⁻¹, where this theory fails and no spread is given. A reaction's rate is how fast an unreacted site is converted for good, if that were its only reaction. A product can fall back until its by-product leaves, or until a further step uses it up, which is assumed to take a second. Only the time that a site spends unreacted is counted, so a rate can exceed that step's. The rate includes the wait for a molecule, so it can't exceed the collisions, and methods that all reach that limit may still differ on the barrier. Tunnelling, other conformers and a weakly bound molecule's free gliding are left out, so the spread isn't the whole error. These are single steps on an ideal face, and not rates of growth.", "celsius": [150, 250, 350, 450], "gas_pressure_Pa": 10, "log10_collisions_with_a_site_per_second": [4.5, 4.4, 4.4, 4.3], "the_whole_molecule": {"vibrations": "calculated", "entropy_of_adsorption_J_per_mol_K_at_250_C_and_1_bar": -169, "desorption": {"log10_prefactor_per_second_at_250_C": 17.0, "arrhenius_activation_energy_eV_at_250_C": {"r²SCAN+rVV10": 1.32, "rev-vdW-DF2": 1.18, "optB88-vdW": 1.39, "HSE06-D3(BJ)": 1.42, "ωB97M-V": 1.38}, "log10_rate_constant_per_second": {"r²SCAN+rVV10": [1.3, 4.4, 6.4, 7.8], "rev-vdW-DF2": [2.9, 5.6, 7.5, 8.7], "optB88-vdW": [0.5, 3.7, 5.8, 7.3], "HSE06-D3(BJ)": [0.1, 3.4, 5.5, 7.1], "ωB97M-V": [0.5, 3.7, 5.8, 7.3], "spread": [2.8, 2.2, 2.0, 1.6]}}, "log10_share_of_sites_taken_if_it_did_not_react": {"r²SCAN+rVV10": [0.0, -0.3, -2.0, -3.5], "rev-vdW-DF2": [0.0, -1.3, -3.1, -4.4], "optB88-vdW": [0.0, -0.1, -1.4, -3.0], "HSE06-D3(BJ)": [0.0, 0.0, -1.2, -2.7], "ωB97M-V": [0.0, -0.1, -1.5, -3.0], "spread": [0.0, 1.3, 1.9, 1.7]}}, "reactions": [{"equation": "pyridine → C₅H₅N(H)*, with what it took from the face in brackets", "note": "A constrained structure stands in for its transition state, so its rate is rough. By r²SCAN+rVV10 at 150 °C its product mostly falls back, so its rate rests on the assumed further step, and would be higher if that is quicker.", "vibrations": "calculated and estimated", "over_its_transition_state_from_the_bound_molecule": {"log10_prefactor_per_second_at_250_C": 12.4, "arrhenius_activation_energy_eV_at_250_C": {"r²SCAN+rVV10": 0.29, "rev-vdW-DF2": 0.22, "optB88-vdW": 0.28, "HSE06-D3(BJ)": 0.28, "ωB97M-V": 0.43}, "log10_rate_constant_per_second": {"r²SCAN+rVV10": [8.9, 9.6, 10.0, 10.3], "rev-vdW-DF2": [9.8, 10.3, 10.6, 10.9], "optB88-vdW": [9.1, 9.7, 10.2, 10.5], "HSE06-D3(BJ)": [9.0, 9.7, 10.1, 10.4], "ωB97M-V": [7.2, 8.2, 8.9, 9.4], "spread": [2.6, 2.1, 1.7, 1.5]}}, "log10_reverse_rate_constant_per_second": {"r²SCAN+rVV10": [12.2, 12.4, 12.5, 12.6], "rev-vdW-DF2": [12.1, 12.3, 12.4, 12.5], "optB88-vdW": [12.0, 12.2, 12.4, 12.5], "HSE06-D3(BJ)": [12.4, 12.5, 12.6, 12.7], "ωB97M-V": [12.3, 12.4, 12.6, 12.7], "spread": [0.4, 0.3, 0.2, 0.2]}, "log10_rate_of_first_reaching_its_product_per_site_per_second": {"r²SCAN+rVV10": [4.5, 4.4, 4.4, 4.3], "rev-vdW-DF2": [4.5, 4.4, 4.4, 4.3], "optB88-vdW": [4.5, 4.4, 4.4, 4.3], "HSE06-D3(BJ)": [4.5, 4.4, 4.4, 4.3], "ωB97M-V": [4.5, 4.4, 4.4, 4.3], "spread": [0.0, 0.0, 0.0, 0.0]}, "log10_rate_per_site_per_second": {"r²SCAN+rVV10": [-3.3, -3.1, -4.5, -5.7], "rev-vdW-DF2": [-2.3, -3.2, -4.8, -6.0], "optB88-vdW": [-2.9, -2.6, -3.7, -5.0], "HSE06-D3(BJ)": [-3.4, -2.9, -3.7, -5.1], "ωB97M-V": [-5.1, -4.3, -5.2, -6.3], "spread": [2.8, 1.7, 1.5, 1.3]}}]}, "run_times": ["relaxations with a learned potential, and not DFT, 2 runs (113 atoms): 2 to 50 s each on one shared H100.", "anneals by molecular dynamics, and relaxations with a learned potential, and not DFT (113 atoms): 39 s on one shared H100.", "search for poses with the learned potential PET-MAD-S 1.6.0 and D3 (113 atoms): 1,488 s on 16 vCPUs (AMD EPYC).", "r²SCAN+rVV10 relaxation in our DFT code, with the learned potential PET-MAD choosing the steps, 10 runs (102 to 113 atoms): 47 to 179 s each on 16 vCPUs (AMD EPYC, Intel Xeon).", "r²SCAN+rVV10 single point in our DFT code, with a search for lower electronic states, 7 runs (102 to 113 atoms): 95 to 312 s each on 16 vCPUs (AMD EPYC, Intel Xeon).", "r²SCAN+rVV10 relaxation of a molecule in our DFT code, with the learned potential PET-MAD choosing the steps (11 atoms): 21 s on 8 vCPUs (AMD EPYC).", "r²SCAN+rVV10 single point of a molecule in our DFT code, with a search for lower electronic states (11 atoms): 37 s on 8 vCPUs (AMD EPYC).", "r²SCAN+rVV10 search for saddles and their ends in our DFT code, with the learned potential PET-MAD choosing the steps (113 atoms): 316 s on 16 vCPUs (AMD EPYC).", "r²SCAN+rVV10 search near a path's top in our DFT code, with the learned potential PET-MAD choosing the steps (113 atoms): 234 s on 16 vCPUs (AMD EPYC).", "rev-vdW-DF2 single point in our DFT code, with a search for lower electronic states, 5 runs (102 to 113 atoms): 45 to 91 s each on 16 vCPUs (AMD EPYC).", "optB88-vdW single point in our DFT code, with a search for lower electronic states, 5 runs (102 to 113 atoms): 48 to 92 s each on 16 vCPUs (AMD EPYC).", "HSE06-D3(BJ) single point in our DFT code, with a search for lower electronic states, 3 runs (102 to 113 atoms): 17 to 19 s each on one H200.", "ωB97M-V single point in our DFT code, with a search for lower electronic states, 2 runs (113 atoms): 55 to 58 s each on one H100.", "HSE06-D3(BJ) single point in our DFT code, with a search for lower electronic states, 2 runs (113 atoms): 21 to 22 s each on one H100.", "ωB97M-V single point in our DFT code, with a search for lower electronic states, 3 runs (102 to 113 atoms): 47 to 52 s each on one H200.", "rev-vdW-DF2 single point of a molecule in our DFT code, with a search for lower electronic states (11 atoms): 18 s on 8 vCPUs (AMD EPYC).", "optB88-vdW single point of a molecule in our DFT code, with a search for lower electronic states (11 atoms): 22 s on 8 vCPUs (AMD EPYC).", "HSE06-D3(BJ) single point of a molecule in our DFT code, with a search for lower electronic states (11 atoms): 22 s on 8 vCPUs (AMD EPYC).", "ωB97M-V single point of a molecule in our DFT code, with a search for lower electronic states (11 atoms): 49 s on 8 vCPUs (AMD EPYC).", "r²SCAN+rVV10 force constants by finite differences in our DFT code, 3 runs (102 to 113 atoms): 154 to 1,636 s each on 16 vCPUs (AMD EPYC).", "r²SCAN+rVV10 force constants by finite differences in our DFT code (11 atoms): 182 s on 8 vCPUs (AMD EPYC)."]}